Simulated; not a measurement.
{"formula": "NiPdCuSb", "space_group": "F-43m", "property": "band gap", "method": {"name": "HSE06, without phonons or spin–orbit coupling, but for the values that name the coupling", "program": "dft", "known_error": "In our tests HSE06 closed several narrow gaps, of up to 0.3 eV, and an optical one of 0.75 eV. A zero can also be false where the real crystal has a lower symmetry."}, "structure": {"cell": {"a": 6.137}, "sites": [["Ni", "4a", 0, 0, 0], ["Pd", "4b", 0.5, 0.5, 0.5], ["Cu", "4c", 0.25, 0.25, 0.25], ["Sb", "4d", 0.75, 0.75, 0.75]], "relaxed_in": "r²SCAN", "starting_structure": "a calculated one from the Alexandria database"}, "values": {"band_gap_eV": 0.0, "band_gap_with_spin_orbit_eV": 0.0}, "ground_state": {"method": "r²SCAN", "program": "dft", "energy_above_hull_meV_per_atom": 115, "band_gap_eV": 0.0, "band_gap_with_spin_orbit_eV": 0.0, "magnetic_order": "none"}, "notes_on_the_results": {"notes": ["When HSE06 is made self-consistent with spin–orbit coupling, there is still no gap."]}, "run_times": {"this_property": ["HSE06 single point with band energies (4 atoms, 6×6×6 k-mesh, bands at 3 k-points): 11 s on 16 vCPUs (AMD EPYC).", "r²SCAN+SOC single point with band energies (4 atoms, 8×8×8 k-mesh, with a search for the band edges over many further k-points): 10 s on 4 vCPUs (Intel Xeon).", "HSE06+SOC single point with band energies (4 atoms, 6×6×6 k-mesh, bands at 1 k-point): 52 s on 16 vCPUs (AMD EPYC).", "Together these used 17 vCPU-minutes."]}}